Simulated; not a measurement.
{"formula": "Na3In3RuO8", "space_group": "R-3m", "property": "effective masses", "method": {"name": "r²SCAN without spin–orbit coupling or phonons, as the bare bands' conductivity masses, averaged over each edge's carriers at 300 K", "program": "The DFT code and BoltzTraP2 26.3.1"}, "notes": ["A carrier's mass is the harmonic mean over directions.", "The distance to the next band is the least at one k-point, among the states within 0.1 eV of the edge.", "The masses are averaged over magnetic domains.", "Spin–orbit coupling on its heavy atoms can change the masses markedly.", "The moments are held in their order, which a real crystal may have lost at 300 K. Another order, even of nearly the same energy, can halve or double a heavy mass.", "Values are capped at 50 mₑ. A heavier mass is only rough, and the interpolation's noise can make it far too light.", "The remaining notes are on the crystal's structure and ground state.", "r²SCAN can choose the wrong magnetic order, or give one to a crystal that really has none."], "caution": "Some of these results are doubtful; see the notes after them.", "values": {"electron_mass_mₑ": 8.3, "electron_masses_by_direction_mₑ": {"in the ab plane": 5.7, "along c": "over 50"}, "electron_density_of_states_mass_mₑ": 9.6, "effective_density_of_conduction_states_at_300_K_per_cm3": 7.4e+20, "distance_to_the_next_conduction_band_of_its_spin_eV": 0.04, "hole_mass_mₑ": 4.3, "hole_masses_by_direction_mₑ": {"in the ab plane": 3.2, "along c": 12}, "hole_density_of_states_mass_mₑ": 5.9, "effective_density_of_valence_states_at_300_K_per_cm3": 3.6e+20, "distance_to_the_next_valence_band_of_its_spin_eV": 0.64}, "structure": {"cell": {"a": 6.415, "c": 16.302}, "sites": [["Na", "9d", 0.5, 0, 0.5], ["In", "9e", 0.5, 0, 0], ["Ru", "3a", 0, 0, 0], ["O", "6c", 0, 0, 0.2628], ["O", "18h", 0.1542, 0.8458, 0.0664]], "relaxed_in": "r²SCAN", "starting_structure": "a calculated one from the Alexandria database"}, "ground_state": {"method": "r²SCAN", "program": "dft", "energy_above_hull_meV_per_atom": 34, "magnetic_order": "antiferromagnetic"}, "notes_on_the_results": {"notes": ["Electrons: 5.73 mₑ in the ab plane and 70 along c, with a harmonic mean of 8.26. Their density-of-states mass, with all bands and valleys, is 9.58 mₑ. At the edge's own wavevector, the next band of its spin lies 0.22 eV higher. Among the states within 0.1 eV of the edge, that vertical distance falls to about 0.04 eV.", "The gap of these bands, 0.48 eV, is well under HSE06's, 2.10, but HSE06 can overstate the gaps of such compounds, so either may be the nearer.", "The real crystal may be a metal, without these band edges.", "The magnetic cell is twice as large as the crystal's primitive cell. That folds the bands, so the next band can be the same one, brought from another wavevector.", "The remaining notes are on the crystal's structure and ground state.", "In its magnetic order, a distortion strains the crystal by up to 0.6% and shifts atoms by up to 0.05 Å, which is averaged out in the structure that is given.", "Without a U, the gap in r²SCAN of a compound with moments on an open d shell can be several times too narrow.", "The ground state leaves out spin–orbit coupling, which is strong on Ru, and can change or remove the moments, and with them the order and any gap."], "on_the_method": {"known_error": "We have no test on magnets or on bands as narrow as its electrons' and holes', whose masses depend strongly on the functional, and whose real carriers often hop as small polarons."}}, "run_times": {"this_property": ["r²SCAN single point with band energies, 6 runs (30 atoms, 96 k-points, spin-polarised): from 12 s (bands at 1 k-point) to 2.7 min (bands at 320 k-points) on 16 vCPUs, summing to 8.1 min.", "BoltzTraP2, band interpolation and Boltzmann transport (30 atoms, 6 bands, 445 irreducible k-points): 4 s on 4 vCPUs (AMD EPYC).", "Together these used 2.2 vCPU-hours."]}}